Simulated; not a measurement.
{"formula": "ZrCo2Ga3", "space_group": "Cmcm", "property": "electric field gradients and quadrupole couplings", "method": {"name": "r²SCAN", "program": "dft", "known_error": "In our tests on 74 crystals, none a known magnet or with a U, 83 quadrupole couplings lay typically 10% from the measured ones, but small ones can be far off, and in four salts with nearly degenerate d orbitals Fe's Mössbauer splittings were mostly 1.6 to 3 times too large."}, "notes": ["The gradients are for atoms at rest. Vzz is the tensor's principal value of largest size. A coupling is the size of eQVzz/h, for the isotope's tabulated quadrupole moment Q (Stone, IAEA, INDC(NDS)-0833, 2021). A site's number counts its element's sites in the structure's order.", "The gradients are those of the magnetic state, whose order, uneven filling of the orbitals or slight distortion can give a site a gradient or an asymmetry that the structure's symmetry forbids. Where it makes a site's atoms differ, the largest is given. An NQR line leaves out the hyperfine field of that order, which would split it.", "The remaining notes are on the crystal's structure and ground state.", "r²SCAN puts the magnetic metals Cr, Fe and Co too low in energy beside many of their compounds, so one that has been made can seem unstable, most of all where that element is among its competing phases."], "caution": "Some of these results are doubtful; see the notes after them.", "values": {"sites": {"Zr": {"Vzz_1e21_V_per_m2": 7.47, "asymmetry": 0.89, "isotope": "91Zr", "quadrupole_coupling_size_MHz": 31.8, "highest_NQR_line_MHz": 8.56}, "Co": {"Vzz_1e21_V_per_m2": 0.97, "asymmetry": 0.59, "isotope": "59Co", "quadrupole_coupling_size_MHz": 9.84, "highest_NQR_line_MHz": 2.03}, "Ga1": {"Vzz_1e21_V_per_m2": -10.4, "asymmetry": 0.8, "Vzz_axis": "along a", "isotope": "69Ga", "quadrupole_coupling_size_MHz": 43.1, "highest_NQR_line_MHz": 23.7}, "Ga2": {"Vzz_1e21_V_per_m2": -7.48, "asymmetry": 0.59, "Vzz_axis": "along b", "isotope": "69Ga", "quadrupole_coupling_size_MHz": 30.9, "highest_NQR_line_MHz": 16.3}}}, "structure": {"cell": {"a": 8.691, "b": 7.681, "c": 5.24}, "sites": [["Zr", "4c", 0, 0.1212, 0.25], ["Co", "8e", 0.2682, 0, 0], ["Ga", "4c", 0, 0.4932, 0.25], ["Ga", "8g", 0.1682, 0.7721, 0.25]], "relaxed_in": "r²SCAN", "starting_structure": "a calculated one from the Alexandria database"}, "ground_state": {"method": "r²SCAN", "program": "dft", "energy_above_hull_meV_per_atom": 91, "magnetic_order": "antiferromagnetic"}, "notes_on_the_results": {"notes": ["By Löwdin's projections, Ga1's p orbital along the axis of Vzz holds 0.91 electrons, and the two across it 0.73 each on average; Ga2's p orbital along the axis of Vzz holds 0.88 electrons, and the two across it 0.76 each on average. These counts move charge from anions to cations, so they compare only between sites with like neighbours, and to about 0.03 electron. In our tests an imbalance of under 0.2 electron followed the gradient poorly.", "At Zr and Co, a coarser mesh of k-points may change the gradient by up to a quarter, or by 0.04 × 10²¹ V/m² where it is small.", "Where the asymmetry is near 1, Vzz's sign and axis say little.", "The remaining notes are on the crystal's structure and ground state.", "DFT often gives a metal weak moments that the real one lacks, so this one's may not be real."]}, "run_times": {"this_property": ["r²SCAN single point with electric field gradients, 2 runs (24 atoms, spin-polarised): 89 s (240 k-points) and 4.9 min (540 k-points) on 16 vCPUs (Intel Xeon).", "r²SCAN single point (24 atoms, 288 k-points, spin-polarised): 2.4 min on 16 vCPUs (Intel Xeon).", "Together these used 2.4 vCPU-hours."]}}